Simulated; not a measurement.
{"material": "VP₄ on β-Ga₂O₃(001)", "family": "contacts to zinc oxide and gallium oxide", "design": {"semiconductor": "beta-Ga2O3", "face": "(001)", "contact": "VP4"}, "name": "VP₄ on β-Ga₂O₃(001)", "semiconductor": "beta-Ga2O3", "semiconductor_face": "(001)", "contact": "VP4", "contact_structure": "relaxed from COD 1536132", "contact_space_group": "C2/c", "spin": "none, so any magnetic order is left out", "terminating_element": null, "segregated_element": null, "method": "Periodic cells of alternating semiconductor and contact, each with two interfaces and its own orientation of the contact, which takes the strain. The learned potential PET-MAD chose each cell's endings and arrangement. The DFT code then relaxed all but the semiconductor's middle in r²SCAN (PAW, 480 eV). A barrier joins r²SCAN's Fermi level to the bulk's HSE06 band edges through the electrostatic potential in that middle. It and the interface energy are means of the cell's two interfaces. The interface energy is against the bulk semiconductor and the strained contact, whose strain energy is the learned potential's, at the chemical potentials given, which are in the middle of any range that is left free, and against the pure element for any added atoms. That with no reservoir has each cell at the potentials that favour it least, of those that the two crystals allow. A relaxation has settled once its forces are under 0.12 eV/Å and the next step promises under 0.03 eV, or once they are under 0.35 eV/Å and two steps have gained under 0.03 eV.", "check_against_measurements": {"summary": "This method failed its comparison with measurements on such contacts. Against published electron barriers of 28 contacts on ZnO and β-Ga₂O₃, it was 0.57 eV off (root mean square), and 0.28 eV too low on average. The difference between two contacts was 0.75 eV off, which is worse than the 0.25 eV of predicting none, as it makes barriers vary with the metal far more than measured ones do. Compounds and interface energies are unchecked. That comparison came before the search was made to favour stoichiometric faces, and a rerun of most of its cases was still worse than predicting none. The calculated gaps of ZnO and β-Ga₂O₃ are only 2.50 and 4.19 eV, against a measured 3.35 (as quoted in Allen's thesis, University of Canterbury, 2008) and 4.88 (as quoted by Mock et al., Physical Review B 96, 245205, 2017), so hole barriers are probably too low. So these values are this method's, and aren't known to be a real contact's.", "properties": {}}, "notes": ["every interface is clean and at 0 K; the search lets the outer 3 to 4 Å of each crystal mix, which for a reactive metal can take up most or all of the contact, as that may be only 11 Å thick", "the search is short and can miss the lowest arrangement, and the barriers have no image lowering or band bending", "the k-mesh is shifted to leave out the zone's centre, so states at a band's very edge aren't sampled; a negative barrier means that the Fermi level lies in the band, and its size is rough", "in choosing the cells, any more or less O than a stoichiometric face has was priced at whichever end of the semiconductor's range of chemical potentials favours it least"], "caution": "Some of these results are doubtful; see the notes after them.", "electron_barrier_eV": 0.16, "hole_barrier_eV": 4.03, "hse06_band_gap_eV": 4.19, "interface_energy_J_per_m2": 1.08, "interface_energy_with_no_reservoir_J_per_m2": 1.08, "values_are": "means over the cells", "cells_without_a_result": 0, "barrier_standard_error_eV": 0.16, "barrier_standard_error_is": "from the 0.27 eV by which such a contact's cells usually scatter", "chemical_potentials_against_the_elements_eV": {"Ga": -2.61, "O": -1.74, "V": -1.02, "P": -0.25}, "cells": [{"contact_face": "(11-1)", "contact_strains_percent": [0.8, -1.7], "area_angstrom2": 37.2, "formula": "Ga32O48P24V6", "electron_barrier_eV": 0.38, "hole_barrier_eV": 3.81, "interface_energy_J_per_m2": 0.95, "k_mesh": [4, 4, 1], "largest_force_eV_per_angstrom": 0.102, "relaxation_settled": true, "thickest_mixed_layer_angstrom": 0.0, "contact_atoms": 30, "contact_atoms_over_3.6_angstrom_from_the_semiconductors": 20, "structure_from_the_learned_potential": {"lattice_angstrom": [[-6.077, 0.0, 0.0], [1.519, -6.128, 0.0], [0.834, 0.304, 35.625]], "species": ["P", "P", "P", "V", "P", "P", "V", "P", "P", "P", "O", "O", "Ga", "Ga", "O", "O", "Ga", "Ga", "O", "O", "O", "O", "Ga", "Ga", "O", "O", "Ga", "Ga", "O", "O", "O", "O", "Ga", "Ga", "O", "O", "Ga", "Ga", "O", "O", "O", "O", "Ga", "Ga", "O", "O", "Ga", "Ga", "O", "O", "O", "O", "Ga", "Ga", "O", "O", "Ga", "Ga", "O", "O", "O", "O", "Ga", "Ga", "O", "O", "Ga", "Ga", "O", "O", "O", "O", "Ga", "Ga", "O", "O", "Ga", "Ga", "O", "O", "O", "O", "Ga", "Ga", "O", "O", "Ga", "Ga", "O", "O", "P", "P", "P", "V", "P", "P", "V", "P", "P", "P", "P", "P", "P", "V", "P", "P", "V", "P", "P", "P"], "cartesian_positions_angstrom": [[-4.978, -1.759, -15.197], [-4.743, -4.982, -14.868], [-2.702, -4.065, -14.869], [-2.723, -1.709, -14.449], [-0.581, -1.812, -13.684], [-1.726, -5.605, -13.629], [0.423, -5.804, -12.726], [0.437, -3.282, -12.409], [-3.776, -2.092, -12.324], [-4.821, -0.093, -12.208], [0.05, -5.956, -10.814], [-3.033, -5.812, -10.668], [-0.029, -2.816, -10.164], [-3.107, -2.763, -10.152], [-1.584, -3.751, -9.87], [-4.581, -3.771, -9.678], [-1.459, -5.644, -9.5], [-4.596, -5.656, -9.442], [-0.009, -1.426, -8.91], [-3.031, -1.397, -8.882], [-3.036, -5.521, -8.117], [-0.014, -5.503, -8.117], [-4.552, -1.266, -7.408], [-1.528, -1.288, -7.407], [-1.522, -3.193, -7.156], [-4.551, -3.167, -7.085], [-3.04, -4.181, -6.794], [0.003, -4.152, -6.781], [-0.008, -0.925, -6.29], [-3.034, -0.916, -6.278], [-3.037, -4.658, -5.042], [-0.002, -4.657, -5.041], [0.0, -1.377, -4.484], [-3.038, -1.377, -4.484], [-4.557, -2.371, -4.196], [-1.519, -2.371, -4.196], [-4.557, -4.28, -3.866], [-1.519, -4.28, -3.866], [0.0, -0.043, -3.178], [-3.038, -0.043, -3.178], [-3.038, -4.115, -2.462], [0.0, -4.115, -2.462], [-3.038, -6.005, -1.775], [0.0, -6.005, -1.775], [-4.557, -1.787, -1.445], [-1.519, -1.787, -1.445], [-3.038, -2.78, -1.156], [0.0, -2.78, -1.156], [-4.557, -5.652, -0.616], [-1.519, -5.652, -0.616], [-3.038, -3.248, 0.616], [0.0, -3.248, 0.616], [-4.557, -6.119, 1.156], [-1.519, -6.119, 1.156], [-4.557, -0.985, 1.445], [-1.519, -0.985, 1.445], [-4.557, -2.894, 1.775], [-1.519, -2.894, 1.775], [-4.557, -4.785, 2.462], [-1.519, -4.785, 2.462], [-3.038, -2.729, 3.178], [0.0, -2.729, 3.178], [-3.038, -4.619, 3.866], [0.0, -4.619, 3.866], [-4.557, -0.401, 4.196], [-1.519, -0.401, 4.196], [-3.038, -1.394, 4.484], [0.0, -1.394, 4.484], [-4.556, -4.243, 5.042], [-1.521, -4.242, 5.043], [-3.044, -1.854, 6.278], [0.008, -1.846, 6.29], [-4.56, -4.747, 6.782], [-1.516, -4.718, 6.796], [-0.005, -5.733, 7.085], [-3.034, -5.706, 7.156], [-4.549, -1.483, 7.407], [-1.526, -1.505, 7.407], [-4.544, -3.395, 8.116], [-1.521, -3.377, 8.118], [-3.046, -1.373, 8.881], [0.01, -1.346, 8.909], [0.04, -3.243, 9.444], [-3.101, -3.254, 9.501], [0.026, -5.129, 9.676], [-2.974, -5.147, 9.871], [-2.969, -0.005, 10.148], [-4.527, -6.084, 10.162], [-1.525, -3.088, 10.668], [-4.607, -2.944, 10.813], [-1.255, -2.682, 12.205], [-2.304, -0.681, 12.319], [1.078, -5.623, 12.406], [-4.981, -3.102, 12.729], [-2.832, -3.303, 13.624], [-5.499, -0.966, 13.682], [-3.355, -1.07, 14.443], [-1.861, -4.841, 14.867], [0.178, -3.92, 14.865], [-1.102, -1.015, 15.195], [1.16, -5.368, 16.266], [-4.162, -1.65, 16.55], [-0.166, -2.485, 16.538], [-2.665, -5.4, 17.02], [-3.252, -3.21, 17.809], [-0.478, -5.39, 17.811], [-1.064, -3.199, 18.602], [-5.082, 0.013, 19.083], [-1.089, -0.822, 19.071], [-4.889, -3.231, 19.356]]}, "structure_relaxed_in_r2scan": {"lattice_angstrom": [[-6.077, 0.0, 0.0], [1.519, -6.128, 0.0], [0.705, 0.272, 35.637]], "species": ["P", "P", "P", "V", "P", "P", "V", "P", "P", "P", "O", "O", "Ga", "Ga", "O", "O", "Ga", "Ga", "O", "O", "O", "O", "Ga", "Ga", "O", "O", "Ga", "Ga", "O", "O", "O", "O", "Ga", "Ga", "O", "O", "Ga", "Ga", "O", "O", "O", "O", "Ga", "Ga", "O", "O", "Ga", "Ga", "O", "O", "O", "O", "Ga", "Ga", "O", "O", "Ga", "Ga", "O", "O", "O", "O", "Ga", "Ga", "O", "O", "Ga", "Ga", "O", "O", "O", "O", "Ga", "Ga", "O", "O", "Ga", "Ga", "O", "O", "O", "O", "Ga", "Ga", "O", "O", "Ga", "Ga", "O", "O", "P", "P", "P", "V", "P", "P", "V", "P", "P", "P", "P", "P", "P", "V", "P", "P", "V", "P", "P", "P"], "cartesian_positions_angstrom": [[-4.914, -1.724, -15.203], [-4.689, -4.941, -14.861], [-2.65, -4.005, -14.822], [-2.659, -1.625, -14.394], [-0.527, -1.802, -13.705], [-1.726, -5.552, -13.566], [0.463, -5.81, -12.776], [0.473, -3.272, -12.399], [-3.748, -2.044, -12.31], [-4.837, -0.062, -12.181], [0.056, -5.958, -10.753], [-3.038, -5.817, -10.63], [-0.03, -2.814, -10.152], [-3.108, -2.752, -10.146], [-1.584, -3.743, -9.838], [-4.58, -3.754, -9.642], [-1.437, -5.646, -9.527], [-4.606, -5.645, -9.443], [-0.008, -1.43, -8.864], [-3.037, -1.397, -8.835], [-3.044, -5.517, -8.091], [-0.015, -5.498, -8.084], [-4.554, -1.256, -7.42], [-1.531, -1.277, -7.413], [-1.524, -3.179, -7.096], [-4.554, -3.153, -7.029], [-3.043, -4.176, -6.8], [0.002, -4.147, -6.783], [-0.01, -0.92, -6.267], [-3.037, -0.909, -6.255], [-3.037, -4.638, -5.023], [-0.002, -4.638, -5.02], [0.0, -1.377, -4.484], [-3.038, -1.377, -4.484], [-4.557, -2.371, -4.196], [-1.519, -2.371, -4.196], [-4.557, -4.28, -3.866], [-1.519, -4.28, -3.866], [0.0, -0.043, -3.178], [-3.038, -0.043, -3.178], [-3.038, -4.115, -2.462], [0.0, -4.115, -2.462], [-3.038, -6.005, -1.775], [0.0, -6.005, -1.775], [-4.557, -1.787, -1.445], [-1.519, -1.787, -1.445], [-3.038, -2.78, -1.156], [0.0, -2.78, -1.156], [-4.557, -5.652, -0.616], [-1.519, -5.652, -0.616], [-3.038, -3.248, 0.616], [0.0, -3.248, 0.616], [-4.557, -6.119, 1.156], [-1.519, -6.119, 1.156], [-4.557, -0.985, 1.445], [-1.519, -0.985, 1.445], [-4.557, -2.894, 1.775], [-1.519, -2.894, 1.775], [-4.557, -4.785, 2.462], [-1.519, -4.785, 2.462], [-3.038, -2.729, 3.178], [0.0, -2.729, 3.178], [-3.038, -4.619, 3.866], [0.0, -4.619, 3.866], [-4.557, -0.401, 4.196], [-1.519, -0.401, 4.196], [-3.038, -1.394, 4.484], [0.0, -1.394, 4.484], [-4.555, -4.261, 5.02], [-1.52, -4.261, 5.023], [-3.037, -1.862, 6.255], [0.014, -1.851, 6.267], [-4.557, -4.752, 6.783], [-1.511, -4.722, 6.801], [-0.0, -5.746, 7.03], [-3.03, -5.721, 7.096], [-4.542, -1.495, 7.414], [-1.519, -1.516, 7.42], [-4.537, -3.402, 8.085], [-1.508, -3.382, 8.092], [-3.032, -1.374, 8.836], [0.012, -1.341, 8.865], [0.057, -3.254, 9.445], [-3.113, -3.252, 9.528], [0.032, -5.145, 9.642], [-2.965, -5.156, 9.839], [-2.96, -0.019, 10.148], [-4.519, -6.085, 10.153], [-1.511, -3.081, 10.633], [-4.604, -2.941, 10.757], [-1.228, -2.706, 12.183], [-2.317, -0.724, 12.313], [1.059, -5.625, 12.4], [-5.007, -3.088, 12.778], [-2.818, -3.344, 13.57], [-5.535, -0.966, 13.707], [-3.403, -1.143, 14.398], [-1.892, -4.891, 14.826], [0.147, -3.955, 14.864], [-1.146, -1.044, 15.206], [1.111, -5.396, 16.283], [-4.2, -1.646, 16.547], [-0.188, -2.501, 16.541], [-2.706, -5.367, 17.052], [-3.306, -3.212, 17.813], [-0.53, -5.413, 17.828], [-1.13, -3.258, 18.588], [-5.167, 0.004, 19.1], [-1.155, -0.85, 19.093], [-4.947, -3.229, 19.358]]}}, {"contact_face": "(13-1)", "contact_strains_percent": [1.8, -0.8], "area_angstrom2": 55.9, "formula": "Ga48O72P40V10", "electron_barrier_eV": 0.07, "hole_barrier_eV": 4.12, "interface_energy_J_per_m2": 1.08, "k_mesh": [4, 4, 1], "largest_force_eV_per_angstrom": 0.15, "relaxation_settled": true, "thickest_mixed_layer_angstrom": 0.0, "contact_atoms": 50, "contact_atoms_over_3.6_angstrom_from_the_semiconductors": 30, "structure_from_the_learned_potential": {"lattice_angstrom": [[1.519, 6.128, 0.0], [-9.115, 0.0, 0.0], [-2.293, -1.544, 36.94]], "species": ["P", "P", "P", "P", "P", "P", "P", "V", "V", "P", "P", "P", "P", "O", "O", "O", "Ga", "Ga", "Ga", "O", "O", "O", "Ga", "Ga", "Ga", "O", "O", "O", "O", "O", "O", "Ga", "Ga", "Ga", "O", "O", "O", "Ga", "Ga", "Ga", "O", "O", "O", "O", "O", "O", "Ga", "Ga", "Ga", "O", "O", "O", "Ga", "Ga", "Ga", "O", "O", "O", "O", "O", "O", "Ga", "Ga", "Ga", "O", "O", "O", "Ga", "Ga", "Ga", "O", "O", "O", "O", "O", "O", "Ga", "Ga", "Ga", "O", "O", "O", "Ga", "Ga", "Ga", "O", "O", "O", "O", "O", "O", "Ga", "Ga", "Ga", "O", "O", "O", "Ga", "Ga", "Ga", "O", "O", "O", "O", "O", "O", "Ga", "Ga", "Ga", "O", "O", "O", "Ga", "Ga", "Ga", "O", "O", "O", "O", "O", "O", "Ga", "Ga", "Ga", "O", "O", "O", "Ga", "Ga", "Ga", "O", "O", "O", "P", "P", "P", "P", "V", "V", "P", "P", "P", "P", "P", "P", "P", "P", "V", "V", "P", "P", "P", "P", "P", "P", "P", "P", "V", "V", "P", "P", "P", "P", "P", "P", "P", "P", "V", "V", "P"], "cartesian_positions_angstrom": [[-7.184, 1.289, -15.223], [-1.426, 0.206, -15.18], [-3.034, 5.316, -14.944], [-6.26, 4.074, -13.519], [-3.566, 1.808, -13.262], [-0.471, 2.687, -13.231], [-6.632, 0.89, -13.106], [-1.61, 0.577, -12.771], [-3.001, 5.906, -12.554], [-4.273, 3.844, -12.483], [-6.901, 5.947, -12.426], [-7.555, 2.795, -12.369], [-1.101, 4.512, -12.268], [-6.438, 5.867, -10.882], [-1.573, 0.408, -10.769], [-4.603, 0.146, -10.704], [-4.556, 3.369, -10.214], [-1.464, 3.442, -10.196], [-7.579, 3.294, -10.064], [-3.007, 2.447, -9.88], [-6.035, 2.306, -9.818], [-0.007, 2.346, -9.785], [-3.03, 0.523, -9.536], [-0.114, 0.448, -9.505], [-5.994, 0.453, -9.383], [-4.603, 4.703, -8.894], [-1.52, 4.74, -8.838], [-7.647, 4.677, -8.842], [-7.604, 0.613, -8.211], [-1.536, 0.62, -8.109], [-4.529, 0.63, -8.097], [-6.088, 4.838, -7.417], [-3.01, 4.846, -7.404], [-0.015, 4.848, -7.4], [-6.094, 2.926, -7.147], [-3.038, 2.947, -7.136], [-0.001, 2.937, -7.11], [-7.61, 1.928, -6.806], [-1.523, 1.956, -6.79], [-4.558, 1.98, -6.777], [-1.517, 5.218, -6.262], [-7.591, 5.224, -6.282], [-4.56, 5.198, -6.298], [-4.56, 1.478, -5.039], [-1.523, 1.477, -5.04], [-7.594, 1.462, -5.051], [-1.519, 4.751, -4.484], [-7.596, 4.751, -4.484], [-4.557, 4.751, -4.484], [-3.038, 3.757, -4.196], [0.0, 3.757, -4.196], [-6.076, 3.757, -4.196], [-3.038, 1.848, -3.866], [0.0, 1.848, -3.866], [-6.076, 1.848, -3.866], [-1.519, 6.085, -3.178], [-7.596, 6.085, -3.178], [-4.557, 6.085, -3.178], [-4.557, 2.013, -2.462], [-1.519, 2.013, -2.462], [-7.596, 2.013, -2.462], [-4.557, 0.123, -1.775], [-1.519, 0.123, -1.775], [-7.596, 0.123, -1.775], [-3.038, 4.341, -1.445], [0.0, 4.341, -1.445], [-6.076, 4.341, -1.445], [-4.557, 3.348, -1.156], [-1.519, 3.348, -1.156], [-7.596, 3.348, -1.156], [-3.038, 0.476, -0.616], [0.0, 0.476, -0.616], [-6.076, 0.476, -0.616], [-4.557, 2.88, 0.616], [-1.519, 2.88, 0.616], [-7.596, 2.88, 0.616], [-3.038, 0.008, 1.156], [0.0, 0.008, 1.156], [-6.076, 0.008, 1.156], [-3.038, 5.143, 1.445], [0.0, 5.143, 1.445], [-6.076, 5.143, 1.445], [-3.038, 3.233, 1.775], [0.0, 3.233, 1.775], [-6.076, 3.233, 1.775], [-3.038, 1.343, 2.462], [0.0, 1.343, 2.462], [-6.076, 1.343, 2.462], [-4.557, 3.399, 3.178], [-1.519, 3.399, 3.178], [-7.596, 3.399, 3.178], [-4.557, 1.509, 3.866], [-1.519, 1.509, 3.866], [-7.596, 1.509, 3.866], [-3.038, 5.727, 4.196], [0.0, 5.727, 4.196], [-6.076, 5.727, 4.196], [-4.557, 4.734, 4.484], [-1.519, 4.734, 4.484], [-7.596, 4.734, 4.484], [-3.04, 1.896, 5.052], [0.004, 1.88, 5.041], [-6.074, 1.88, 5.04], [-4.556, 4.287, 6.298], [-1.524, 4.26, 6.283], [-7.599, 4.266, 6.262], [-6.074, 1.376, 6.777], [0.005, 1.402, 6.791], [-3.023, 1.429, 6.806], [-1.518, 0.42, 7.109], [-7.594, 0.41, 7.135], [-4.538, 0.43, 7.145], [-6.106, 4.639, 7.403], [0.014, 4.637, 7.4], [-3.027, 4.647, 7.418], [-6.103, 2.729, 8.093], [0.016, 2.738, 8.11], [-3.03, 2.745, 8.21], [-7.595, 4.744, 8.838], [-1.468, 4.807, 8.843], [-4.512, 4.783, 8.894], [-4.641, 2.907, 9.382], [-1.406, 2.909, 9.506], [-7.603, 2.833, 9.534], [-1.508, 1.01, 9.784], [-4.596, 1.052, 9.811], [-7.624, 0.909, 9.876], [-3.052, 0.069, 10.057], [1.469, 6.042, 10.196], [-4.555, 6.119, 10.214], [-6.032, 3.206, 10.703], [0.055, 2.941, 10.77], [-2.678, 3.61, 10.882], [1.102, 4.972, 12.265], [-3.092, 0.547, 12.367], [-2.22, 3.525, 12.426], [-4.848, 5.638, 12.477], [-6.112, 3.571, 12.557], [0.09, 2.77, 12.762], [-4.008, 2.457, 13.104], [-1.058, 0.667, 13.224], [-7.071, 1.542, 13.261], [-2.868, 5.398, 13.517], [-6.085, 4.162, 14.94], [-0.094, 3.147, 15.173], [-3.455, 2.06, 15.217], [-6.502, 1.019, 15.391], [-1.342, 1.076, 15.491], [-2.864, 6.041, 15.81], [-6.856, 6.072, 15.867], [-4.137, 4.014, 16.026], [-0.739, 5.055, 16.105], [-7.25, 2.913, 16.307], [-1.331, 1.547, 17.769], [-6.301, 5.555, 17.994], [-4.456, 0.438, 18.078], [-0.21, 4.506, 18.228], [-4.193, 4.523, 18.3], [-7.219, 3.409, 18.635], [-2.085, 3.431, 18.709], [-8.474, 1.368, 18.856], [-5.111, 2.378, 18.944], [-2.487, 0.26, 19.165], [-4.165, 5.022, 20.628], [-1.558, 2.878, 20.83], [-7.273, 3.92, 20.909], [-4.554, 1.863, 21.072], [-8.548, 1.891, 21.125], [-2.473, 0.73, 21.443], [-6.43, 0.788, 21.549]]}, "structure_relaxed_in_r2scan": {"lattice_angstrom": [[1.519, 6.128, 0.0], [-9.115, 0.0, 0.0], [-2.533, -1.955, 37.032]], "species": ["P", "P", "P", "P", "P", "P", "P", "V", "V", "P", "P", "P", "P", "O", "O", "O", "Ga", "Ga", "Ga", "O", "O", "O", "Ga", "Ga", "Ga", "O", "O", "O", "O", "O", "O", "Ga", "Ga", "Ga", "O", "O", "O", "Ga", "Ga", "Ga", "O", "O", "O", "O", "O", "O", "Ga", "Ga", "Ga", "O", "O", "O", "Ga", "Ga", "Ga", "O", "O", "O", "O", "O", "O", "Ga", "Ga", "Ga", "O", "O", "O", "Ga", "Ga", "Ga", "O", "O", "O", "O", "O", "O", "Ga", "Ga", "Ga", "O", "O", "O", "Ga", "Ga", "Ga", "O", "O", "O", "O", "O", "O", "Ga", "Ga", "Ga", "O", "O", "O", "Ga", "Ga", "Ga", "O", "O", "O", "O", "O", "O", "Ga", "Ga", "Ga", "O", "O", "O", "Ga", "Ga", "Ga", "O", "O", "O", "O", "O", "O", "Ga", "Ga", "Ga", "O", "O", "O", "Ga", "Ga", "Ga", "O", "O", "O", "P", "P", "P", "P", "V", "V", "P", "P", "P", "P", "P", "P", "P", "P", "V", "V", "P", "P", "P", "P", "P", "P", "P", "P", "V", "V", "P", "P", "P", "P", "P", "P", "P", "P", "V", "V", "P"], "cartesian_positions_angstrom": [[-7.062, 1.492, -15.24], [-1.288, 0.473, -15.163], [-2.926, 5.491, -14.976], [-6.186, 4.168, -13.49], [-3.513, 1.917, -13.253], [-0.457, 2.722, -13.254], [-6.578, 1.0, -13.1], [-1.654, 0.606, -12.655], [-2.903, 6.008, -12.609], [-4.23, 3.917, -12.439], [-6.835, 6.027, -12.404], [-7.546, 2.881, -12.381], [-1.104, 4.537, -12.252], [-6.36, 5.997, -10.844], [-1.56, 0.436, -10.717], [-4.572, 0.16, -10.662], [-4.542, 3.375, -10.191], [-1.457, 3.461, -10.181], [-7.575, 3.3, -10.07], [-2.994, 2.473, -9.806], [-6.029, 2.33, -9.772], [0.0, 2.372, -9.732], [-3.046, 0.542, -9.53], [-0.094, 0.479, -9.486], [-5.993, 0.455, -9.435], [-4.592, 4.712, -8.847], [-1.51, 4.749, -8.787], [-7.636, 4.695, -8.831], [-7.598, 0.624, -8.177], [-1.52, 0.63, -8.075], [-4.543, 0.635, -8.072], [-6.081, 4.858, -7.429], [-3.014, 4.866, -7.409], [-0.016, 4.866, -7.407], [-6.091, 2.953, -7.086], [-3.04, 2.968, -7.069], [0.004, 2.957, -7.049], [-7.603, 1.941, -6.81], [-1.521, 1.973, -6.787], [-4.561, 1.984, -6.782], [-1.517, 5.233, -6.239], [-7.588, 5.23, -6.265], [-4.561, 5.211, -6.269], [-4.56, 1.495, -5.02], [-1.521, 1.492, -5.019], [-7.594, 1.482, -5.032], [-1.519, 4.751, -4.484], [-7.596, 4.751, -4.484], [-4.557, 4.751, -4.484], [-3.038, 3.757, -4.196], [0.0, 3.757, -4.196], [-6.076, 3.757, -4.196], [-3.038, 1.848, -3.866], [0.0, 1.848, -3.866], [-6.076, 1.848, -3.866], [-1.519, 6.085, -3.178], [-7.596, 6.085, -3.178], [-4.557, 6.085, -3.178], [-4.557, 2.013, -2.462], [-1.519, 2.013, -2.462], [-7.596, 2.013, -2.462], [-4.557, 0.123, -1.775], [-1.519, 0.123, -1.775], [-7.596, 0.123, -1.775], [-3.038, 4.341, -1.445], [0.0, 4.341, -1.445], [-6.076, 4.341, -1.445], [-4.557, 3.348, -1.156], [-1.519, 3.348, -1.156], [-7.596, 3.348, -1.156], [-3.038, 0.476, -0.616], [0.0, 0.476, -0.616], [-6.076, 0.476, -0.616], [-4.557, 2.88, 0.616], [-1.519, 2.88, 0.616], [-7.596, 2.88, 0.616], [-3.038, 0.008, 1.156], [0.0, 0.008, 1.156], [-6.076, 0.008, 1.156], [-3.038, 5.143, 1.445], [0.0, 5.143, 1.445], [-6.076, 5.143, 1.445], [-3.038, 3.233, 1.775], [0.0, 3.233, 1.775], [-6.076, 3.233, 1.775], [-3.038, 1.343, 2.462], [0.0, 1.343, 2.462], [-6.076, 1.343, 2.462], [-4.557, 3.399, 3.178], [-1.519, 3.399, 3.178], [-7.596, 3.399, 3.178], [-4.557, 1.509, 3.866], [-1.519, 1.509, 3.866], [-7.596, 1.509, 3.866], [-3.038, 5.727, 4.196], [0.0, 5.727, 4.196], [-6.076, 5.727, 4.196], [-4.557, 4.734, 4.484], [-1.519, 4.734, 4.484], [-7.596, 4.734, 4.484], [-3.039, 1.875, 5.033], [0.003, 1.866, 5.018], [-6.073, 1.862, 5.019], [-4.552, 4.282, 6.272], [-1.525, 4.261, 6.266], [-7.596, 4.258, 6.242], [-6.07, 1.378, 6.782], [0.006, 1.392, 6.788], [-3.026, 1.424, 6.812], [-1.519, 0.406, 7.05], [-7.59, 0.396, 7.07], [-4.538, 0.41, 7.088], [-6.098, 4.628, 7.412], [0.019, 4.626, 7.411], [-3.028, 4.634, 7.432], [-6.085, 2.725, 8.072], [0.011, 2.732, 8.074], [-3.032, 2.739, 8.182], [-7.595, 4.757, 8.79], [-1.471, 4.81, 8.834], [-4.513, 4.79, 8.852], [-4.637, 2.915, 9.429], [-1.409, 2.898, 9.489], [-7.578, 2.834, 9.532], [-1.507, 1.005, 9.732], [-4.594, 1.043, 9.774], [-7.628, 0.904, 9.809], [-3.046, 0.076, 10.073], [1.468, 6.045, 10.184], [-4.562, 6.127, 10.194], [-6.048, 3.212, 10.666], [0.055, 2.94, 10.718], [-2.726, 3.526, 10.842], [1.113, 4.964, 12.25], [-3.072, 0.505, 12.382], [-2.256, 3.489, 12.402], [-4.864, 5.594, 12.445], [-6.189, 3.504, 12.607], [0.145, 2.769, 12.668], [-4.034, 2.39, 13.102], [-1.044, 0.654, 13.247], [-7.106, 1.467, 13.254], [-2.907, 5.346, 13.495], [-6.159, 4.036, 14.977], [-0.196, 2.938, 15.165], [-3.542, 1.91, 15.239], [-6.594, 0.878, 15.407], [-1.483, 0.84, 15.581], [-2.931, 5.902, 15.822], [-6.954, 5.914, 15.913], [-4.205, 3.872, 16.068], [-0.874, 4.828, 16.125], [-7.369, 2.756, 16.307], [-1.414, 1.388, 17.858], [-6.382, 5.387, 18.045], [-4.572, 0.253, 18.12], [-0.312, 4.314, 18.252], [-4.307, 4.333, 18.362], [-7.308, 3.245, 18.669], [-2.186, 3.265, 18.776], [-8.561, 1.196, 18.91], [-5.233, 2.191, 18.985], [-2.604, 0.061, 19.169], [-4.248, 4.821, 20.725], [-1.625, 2.758, 20.905], [-7.413, 3.704, 20.963], [-4.661, 1.664, 21.116], [-8.692, 1.671, 21.213], [-2.529, 0.62, 21.443], [-6.54, 0.569, 21.625]]}}, {"contact_face": "(11-1)", "contact_strains_percent": [0.8, -1.7], "area_angstrom2": 37.2, "formula": "Ga32O48P24V6", "electron_barrier_eV": 0.03, "hole_barrier_eV": 4.15, "interface_energy_J_per_m2": 1.22, "k_mesh": [4, 4, 1], "largest_force_eV_per_angstrom": 0.117, "relaxation_settled": true, "thickest_mixed_layer_angstrom": 0.0, "contact_atoms": 30, "contact_atoms_over_3.6_angstrom_from_the_semiconductors": 18, "structure_from_the_learned_potential": {"lattice_angstrom": [[-6.077, 0.0, 0.0], [1.519, -6.128, 0.0], [2.497, -1.339, 35.621]], "species": ["P", "P", "P", "V", "P", "P", "V", "P", "P", "P", "O", "O", "Ga", "Ga", "O", "O", "Ga", "Ga", "O", "O", "O", "O", "Ga", "Ga", "O", "O", "Ga", "Ga", "O", "O", "O", "O", "Ga", "Ga", "O", "O", "Ga", "Ga", "O", "O", "O", "O", "Ga", "Ga", "O", "O", "Ga", "Ga", "O", "O", "O", "O", "Ga", "Ga", "O", "O", "Ga", "Ga", "O", "O", "O", "O", "Ga", "Ga", "O", "O", "Ga", "Ga", "O", "O", "O", "O", "Ga", "Ga", "O", "O", "Ga", "Ga", "O", "O", "O", "O", "Ga", "Ga", "O", "O", "Ga", "Ga", "O", "O", "P", "P", "P", "V", "P", "P", "V", "P", "P", "P", "P", "P", "P", "V", "P", "P", "V", "P", "P", "P"], "cartesian_positions_angstrom": [[-5.032, -3.573, -15.115], [-1.301, -1.239, -14.99], [-5.283, -0.381, -14.888], [-1.176, -3.589, -14.322], [-0.714, -5.838, -13.673], [-3.376, -3.631, -13.602], [-2.88, -5.783, -12.728], [-4.097, -2.035, -12.339], [-0.28, -2.41, -12.33], [-0.682, -0.185, -12.239], [-2.959, -5.807, -10.796], [0.204, -6.005, -10.778], [-3.17, -2.758, -10.238], [-0.102, -2.816, -10.069], [-1.653, -3.758, -9.807], [-4.636, -3.783, -9.767], [-1.55, -5.648, -9.478], [-4.483, -5.643, -9.438], [-3.04, -1.404, -8.928], [0.013, -1.416, -8.843], [-0.023, -5.503, -8.166], [-3.035, -5.517, -8.095], [-1.522, -1.275, -7.423], [-4.564, -1.287, -7.394], [-1.508, -3.183, -7.141], [-4.557, -3.189, -7.118], [0.002, -4.182, -6.795], [-3.029, -4.154, -6.782], [-0.011, -0.907, -6.278], [-3.036, -0.932, -6.291], [-3.035, -4.656, -5.042], [-0.001, -4.66, -5.047], [0.0, -1.377, -4.484], [-3.038, -1.377, -4.484], [-4.557, -2.371, -4.196], [-1.519, -2.371, -4.196], [-4.557, -4.28, -3.866], [-1.519, -4.28, -3.866], [0.0, -0.043, -3.178], [-3.038, -0.043, -3.178], [-3.038, -4.115, -2.462], [0.0, -4.115, -2.462], [-3.038, -6.005, -1.775], [0.0, -6.005, -1.775], [-4.557, -1.787, -1.445], [-1.519, -1.787, -1.445], [-3.038, -2.78, -1.156], [0.0, -2.78, -1.156], [-4.557, -5.652, -0.616], [-1.519, -5.652, -0.616], [-3.038, -3.248, 0.616], [0.0, -3.248, 0.616], [-4.557, -6.119, 1.156], [-1.519, -6.119, 1.156], [-4.557, -0.985, 1.445], [-1.519, -0.985, 1.445], [-4.557, -2.894, 1.775], [-1.519, -2.894, 1.775], [-4.557, -4.785, 2.462], [-1.519, -4.785, 2.462], [-3.038, -2.729, 3.178], [0.0, -2.729, 3.178], [-3.038, -4.619, 3.866], [0.0, -4.619, 3.866], [-4.557, -0.401, 4.196], [-1.519, -0.401, 4.196], [-3.038, -1.394, 4.484], [0.0, -1.394, 4.484], [-4.556, -4.239, 5.048], [-1.522, -4.244, 5.042], [-3.042, -1.839, 6.291], [0.011, -1.864, 6.278], [-1.527, -4.745, 6.782], [-4.558, -4.717, 6.795], [0.0, -5.711, 7.117], [-3.048, -5.717, 7.138], [-1.513, -1.484, 7.394], [-4.556, -1.496, 7.423], [-1.522, -3.381, 8.094], [-4.534, -3.395, 8.164], [-0.013, -1.357, 8.844], [-3.034, -1.367, 8.928], [-0.076, -3.256, 9.438], [-3.009, -3.251, 9.478], [0.08, -5.115, 9.761], [-2.904, -5.142, 9.8], [-4.455, -6.081, 10.066], [-2.906, -0.011, 10.237], [-4.758, -2.9, 10.779], [-1.6, -3.102, 10.796], [-5.389, -2.581, 12.235], [-5.796, -0.356, 12.325], [-1.977, -0.736, 12.336], [-1.676, -3.116, 12.732], [-1.18, -5.269, 13.602], [-3.84, -3.054, 13.675], [-3.38, -5.304, 14.322], [-0.793, -2.388, 14.89], [-4.775, -1.525, 14.987], [0.476, -5.328, 15.115], [-1.763, -0.937, 16.289], [-2.562, -4.708, 16.471], [-0.475, -3.882, 16.492], [-4.008, -0.939, 17.07], [-3.453, -3.169, 17.781], [-0.126, -0.94, 17.843], [0.427, -3.171, 18.55], [-3.103, -0.229, 19.13], [0.504, -5.526, 19.151], [-1.815, -3.172, 19.336]]}, "structure_relaxed_in_r2scan": {"lattice_angstrom": [[-6.077, 0.0, 0.0], [1.519, -6.128, 0.0], [2.618, -1.359, 35.607]], "species": ["P", "P", "P", "V", "P", "P", "V", "P", "P", "P", "O", "O", "Ga", "Ga", "O", "O", "Ga", "Ga", "O", "O", "O", "O", "Ga", "Ga", "O", "O", "Ga", "Ga", "O", "O", "O", "O", "Ga", "Ga", "O", "O", "Ga", "Ga", "O", "O", "O", "O", "Ga", "Ga", "O", "O", "Ga", "Ga", "O", "O", "O", "O", "Ga", "Ga", "O", "O", "Ga", "Ga", "O", "O", "O", "O", "Ga", "Ga", "O", "O", "Ga", "Ga", "O", "O", "O", "O", "Ga", "Ga", "O", "O", "Ga", "Ga", "O", "O", "O", "O", "Ga", "Ga", "O", "O", "Ga", "Ga", "O", "O", "P", "P", "P", "V", "P", "P", "V", "P", "P", "P", "P", "P", "P", "V", "P", "P", "V", "P", "P", "P"], "cartesian_positions_angstrom": [[-5.077, -3.574, -15.09], [-1.347, -1.279, -14.953], [-5.338, -0.39, -14.888], [-1.235, -3.656, -14.242], [-0.717, -5.853, -13.611], [-3.414, -3.584, -13.573], [-2.88, -5.724, -12.749], [-4.163, -1.99, -12.324], [-0.312, -2.428, -12.311], [-0.667, -0.202, -12.206], [-2.946, -5.791, -10.745], [0.211, -6.017, -10.737], [-3.181, -2.754, -10.237], [-0.111, -2.808, -10.058], [-1.66, -3.743, -9.753], [-4.644, -3.767, -9.712], [-1.526, -5.645, -9.496], [-4.447, -5.63, -9.45], [-3.034, -1.406, -8.877], [0.024, -1.412, -8.801], [-0.019, -5.494, -8.14], [-3.03, -5.509, -8.063], [-1.517, -1.26, -7.434], [-4.556, -1.273, -7.402], [-1.502, -3.164, -7.076], [-4.551, -3.171, -7.054], [0.008, -4.176, -6.799], [-3.023, -4.147, -6.785], [-0.007, -0.898, -6.255], [-3.03, -0.921, -6.267], [-3.034, -4.636, -5.021], [0.0, -4.641, -5.027], [0.0, -1.377, -4.484], [-3.038, -1.377, -4.484], [-4.557, -2.371, -4.196], [-1.519, -2.371, -4.196], [-4.557, -4.28, -3.866], [-1.519, -4.28, -3.866], [0.0, -0.043, -3.178], [-3.038, -0.043, -3.178], [-3.038, -4.115, -2.462], [0.0, -4.115, -2.462], [-3.038, -6.005, -1.775], [0.0, -6.005, -1.775], [-4.557, -1.787, -1.445], [-1.519, -1.787, -1.445], [-3.038, -2.78, -1.156], [0.0, -2.78, -1.156], [-4.557, -5.652, -0.616], [-1.519, -5.652, -0.616], [-3.038, -3.248, 0.616], [0.0, -3.248, 0.616], [-4.557, -6.119, 1.156], [-1.519, -6.119, 1.156], [-4.557, -0.985, 1.445], [-1.519, -0.985, 1.445], [-4.557, -2.894, 1.775], [-1.519, -2.894, 1.775], [-4.557, -4.785, 2.462], [-1.519, -4.785, 2.462], [-3.038, -2.729, 3.178], [0.0, -2.729, 3.178], [-3.038, -4.619, 3.866], [0.0, -4.619, 3.866], [-4.557, -0.401, 4.196], [-1.519, -0.401, 4.196], [-3.038, -1.394, 4.484], [0.0, -1.394, 4.484], [-4.558, -4.258, 5.027], [-1.524, -4.263, 5.02], [-3.05, -1.849, 6.267], [0.003, -1.873, 6.255], [-1.537, -4.751, 6.785], [-4.568, -4.722, 6.799], [-0.009, -5.727, 7.053], [-3.059, -5.734, 7.075], [-1.525, -1.497, 7.402], [-4.564, -1.51, 7.435], [-1.533, -3.389, 8.065], [-4.545, -3.404, 8.141], [-0.033, -1.359, 8.802], [-3.05, -1.364, 8.877], [-0.12, -3.268, 9.452], [-3.041, -3.254, 9.495], [0.076, -5.131, 9.714], [-2.908, -5.156, 9.754], [-4.457, -6.09, 10.06], [-2.906, -0.016, 10.238], [-4.782, -2.876, 10.738], [-1.624, -3.111, 10.748], [-5.423, -2.566, 12.208], [-5.779, -0.34, 12.313], [-1.928, -0.78, 12.325], [-1.692, -3.174, 12.751], [-1.159, -5.314, 13.575], [-3.855, -3.045, 13.614], [-3.337, -5.243, 14.245], [-0.756, -2.379, 14.891], [-4.746, -1.491, 14.956], [0.503, -5.323, 15.093], [-1.727, -0.921, 16.282], [-2.532, -4.726, 16.457], [-0.455, -3.898, 16.473], [-3.959, -0.974, 17.059], [-3.404, -3.189, 17.79], [-0.074, -0.939, 17.819], [0.482, -3.154, 18.55], [-3.022, -0.23, 19.136], [0.574, -5.53, 19.153], [-1.749, -3.208, 19.327]]}}], "notes_on_the_results": {"notes": ["at electron barriers under 0.31 eV the Fermi level is inside r²SCAN's own conduction band, whose electrons may hold the barrier up", "the valence edge is the highest level on the k-mesh, without spin–orbit coupling, so the gap and the hole barrier may be a little over this method's converged values"]}, "run_times": ["structure search with the learned potential PET-MAD, 5 runs (108 to 170 atoms): 585 to 1,360 s each on 16 vCPUs (AMD EPYC).", "r²SCAN relaxation, 3 runs (110 to 170 atoms): 150 to 361 s each on 16 vCPUs (Intel Xeon).", "r²SCAN single point (110 atoms): 328 s on 16 vCPUs (AMD EPYC).", "r²SCAN single point, 2 runs (110 to 170 atoms): 57 to 171 s each on 16 vCPUs (AMD EPYC, Intel Xeon)."]}